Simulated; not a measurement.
{"formula": "NH4FeBr3", "space_group": "P1", "property": "electric field gradients and quadrupole couplings", "method": {"name": "r²SCAN+U+rVV10 (U = 2.5 eV on Fe)", "program": "dft", "known_error": "In our tests on 74 crystals, none a known magnet or with a U, 83 quadrupole couplings lay typically 10% from the measured ones, but small ones can be far off, and in four salts with nearly degenerate d orbitals Fe's Mössbauer splittings were mostly 1.6 to 3 times too large."}, "notes": ["The gradients are for atoms at rest. Vzz is the tensor's principal value of largest size. A coupling is the size of eQVzz/h, for the isotope's tabulated quadrupole moment Q (Stone, IAEA, INDC(NDS)-0833, 2021). A site's number counts its element's sites in the structure's order.", "The gradients are those of the magnetic state, whose order, uneven filling of the orbitals or slight distortion can give a site a gradient or an asymmetry that the structure's symmetry forbids. Where it makes a site's atoms differ, the largest is given. An NQR line leaves out the hyperfine field of that order, which would split it.", "Our tests had no ²H, and no ¹⁴N in a molecule. Where water or a CH₃, NH₃ or NH₄ group turns, a measured coupling is an average, and can be far smaller.", "The remaining notes are on the crystal's structure and ground state.", "In our tests on five chlorides and bromides, the gap in r²SCAN with a U was up to 1.5 eV too narrow.", "r²SCAN+U+rVV10 can choose the wrong magnetic order, or give one to a crystal that really has none.", "With a U, an order of the d orbitals can distort a crystal far more than it really does."], "caution": "Some of these results are doubtful; see the notes after them.", "values": {"sites": {"N1": {"Vzz_1e21_V_per_m2": 0.46, "asymmetry": 0.41, "isotope": "14N", "quadrupole_coupling_size_MHz": 0.225, "highest_NQR_line_MHz": 0.192}, "N2": {"Vzz_1e21_V_per_m2": 0.25, "asymmetry": 0.97, "isotope": "14N", "quadrupole_coupling_size_MHz": 0.122, "highest_NQR_line_MHz": 0.121}, "H1": {"Vzz_1e21_V_per_m2": 2.91, "asymmetry": 0.01, "isotope": "2H", "quadrupole_coupling_size_MHz": 0.201, "highest_NQR_line_MHz": 0.151}, "H2": {"Vzz_1e21_V_per_m2": 3.23, "asymmetry": 0.01, "isotope": "2H", "quadrupole_coupling_size_MHz": 0.223, "highest_NQR_line_MHz": 0.168}, "H3": {"Vzz_1e21_V_per_m2": 3.04, "asymmetry": 0.0, "isotope": "2H", "quadrupole_coupling_size_MHz": 0.21, "highest_NQR_line_MHz": 0.157}, "H4": {"Vzz_1e21_V_per_m2": 2.93, "asymmetry": 0.0, "isotope": "2H", "quadrupole_coupling_size_MHz": 0.202, "highest_NQR_line_MHz": 0.152}, "H5": {"Vzz_1e21_V_per_m2": 2.85, "asymmetry": 0.0, "isotope": "2H", "quadrupole_coupling_size_MHz": 0.197, "highest_NQR_line_MHz": 0.148}, "H6": {"Vzz_1e21_V_per_m2": 3.16, "asymmetry": 0.01, "isotope": "2H", "quadrupole_coupling_size_MHz": 0.219, "highest_NQR_line_MHz": 0.164}, "H7": {"Vzz_1e21_V_per_m2": 3.02, "asymmetry": 0.0, "isotope": "2H", "quadrupole_coupling_size_MHz": 0.209, "highest_NQR_line_MHz": 0.157}, "H8": {"Vzz_1e21_V_per_m2": 2.83, "asymmetry": 0.01, "isotope": "2H", "quadrupole_coupling_size_MHz": 0.196, "highest_NQR_line_MHz": 0.147}, "Fe1": {"Vzz_1e21_V_per_m2": 17.8, "asymmetry": 0.15}, "Fe2": {"Vzz_1e21_V_per_m2": 18.3, "asymmetry": 0.18}, "Br1": {"Vzz_1e21_V_per_m2": -10.1, "asymmetry": 0.68, "Vzz_axis": "at 15° to the line to its nearest atom, an H", "isotope": "79Br", "quadrupole_coupling_size_MHz": 75.7, "highest_NQR_line_MHz": 40.7}, "Br2": {"Vzz_1e21_V_per_m2": -13.7, "asymmetry": 0.53, "Vzz_axis": "at 88° to its shortest bond (to Fe)", "isotope": "79Br", "quadrupole_coupling_size_MHz": 102, "highest_NQR_line_MHz": 53.6}, "Br3": {"Vzz_1e21_V_per_m2": -11.3, "asymmetry": 0.7, "Vzz_axis": "at 15° to the line to its nearest atom, an H", "isotope": "79Br", "quadrupole_coupling_size_MHz": 84.6, "highest_NQR_line_MHz": 45.6}, "Br4": {"Vzz_1e21_V_per_m2": -9.68, "asymmetry": 0.64, "Vzz_axis": "at 13° to the line to its nearest atom, an H", "isotope": "79Br", "quadrupole_coupling_size_MHz": 72.2, "highest_NQR_line_MHz": 38.5}, "Br5": {"Vzz_1e21_V_per_m2": -13.5, "asymmetry": 0.47, "Vzz_axis": "towards a neighbouring H", "isotope": "79Br", "quadrupole_coupling_size_MHz": 101, "highest_NQR_line_MHz": 52.4}, "Br6": {"Vzz_1e21_V_per_m2": -11.1, "asymmetry": 0.65, "Vzz_axis": "towards a neighbouring H", "isotope": "79Br", "quadrupole_coupling_size_MHz": 83.1, "highest_NQR_line_MHz": 44.4}}}, "structure": {"cell": {"a": 6.373, "b": 7.269, "c": 7.359, "alpha": 60.9, "beta": 85.46, "gamma": 83.7}, "sites": [["N", "1a", 0, 0, 0], ["N", "1a", 0.4675, 0.6527, 0.7014], ["H", "1a", 0.0056, 0.1304, 0.8542], ["H", "1a", 0.1313, 0.9839, 0.0795], ["H", "1a", 0.3206, 0.6157, 0.7711], ["H", "1a", 0.4704, 0.6623, 0.5568], ["H", "1a", 0.4975, 0.796, 0.6871], ["H", "1a", 0.5767, 0.5361, 0.7935], ["H", "1a", 0.868, 0.0213, 0.0796], ["H", "1a", 0.9936, 0.8648, 0.9881], ["Fe", "1a", 0.2465, 0.326, 0.3556], ["Fe", "1a", 0.7477, 0.3227, 0.3572], ["Br", "1a", 0.0045, 0.5195, 0.0212], ["Br", "1a", 0.0393, 0.0006, 0.4798], ["Br", "1a", 0.4572, 0.6535, 0.226], ["Br", "1a", 0.4917, 0.1315, 0.684], ["Br", "1a", 0.5459, 0.185, 0.1629], ["Br", "1a", 0.9493, 0.4705, 0.5417]], "relaxed_in": "r²SCAN+U+rVV10 (U = 2.5 eV on Fe)", "starting_structure": "a calculated one from the Materials Project"}, "ground_state": {"method": "r²SCAN+U+rVV10", "program": "dft", "energy_above_hull_meV_per_atom": 5, "magnetic_order": "antiferromagnetic"}, "notes_on_the_results": {"notes": ["By Löwdin's projections, Br2's p orbital along the axis of Vzz holds 1.95 electrons, and the two across it 1.84 each on average; Br3's p orbital along the axis of Vzz holds 1.93 electrons, and the two across it 1.84 each on average; Br5's p orbital along the axis of Vzz holds 1.94 electrons, and the two across it 1.84 each on average. These counts move charge from anions to cations, so they compare only between sites with like neighbours, and to about 0.03 electron. In our tests an imbalance of under 0.2 electron followed the gradient poorly.", "Where the asymmetry is near 1, Vzz's sign and axis say little.", "The remaining notes are on the crystal's structure and ground state.", "The crystal's relaxation began in space group P6_3 with 18 atoms in the primitive cell, and didn't keep that symmetry.", "The electrons with a U may settle in several states, and this is the lowest that a search found in this cell."]}, "run_times": {"this_property": ["r²SCAN+U+rVV10 single point with electric field gradients (36 atoms, 84 k-points, spin-polarised): 79 s on 16 vCPUs (AMD EPYC).", "r²SCAN+U+rVV10 single point (36 atoms, 84 k-points, spin-polarised): 96 s on 16 vCPUs (AMD EPYC).", "Together these used 47 vCPU-minutes."]}}